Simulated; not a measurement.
{"formula": "Ca3Ni2O7", "space_group": "Cmc2_1", "property": "orbital make-up of the electronic states", "method": {"name": "r²SCAN+U (U = 2.4 eV on Ni), with Löwdin's projections of the states", "program": "our DFT code", "known_error": "In our tests on eleven compounds of Cr to Ni, VASP's U, which acts on other orbitals than our DFT code's, gave the d states 1 to 9 points more of the valence edge, in one made the lowest empty state another band's, and moved the d states' centre up by up to 0.4 eV and the anion's p down by up to 0.6 in the five where those were compared, while another choice of orbitals often changes a share by 10 to 60% of itself."}, "notes": ["Our DFT code projects the states on free atoms' orbitals, made orthogonal by Löwdin's method, and our own script averages over energy, so counts and shares are approximate.", "A shell's centre is the mean energy of the middle 80% of its filled states, over all its element's atoms, and its marks are the means around their 10% and 90% points. Its count includes its share of the bonds, so a formally empty shell has one too.", "What a shell has below the lowest energy that is counted, as in the 2s bands of N, O and F, is left out, so its count can be short.", "Energies are from the Fermi level, and states are counted down to −12 eV. A shell may have gaps between its marks, so its centre is a mean and needn't be a level. Weight in a distant band can pull a mark far out, and the centre too.", "The U lowers the filled states of the shell that it acts on and raises the empty ones, so these figures depend on its size.", "Densities of states are of both spins, and are converged to about 5%, except beside narrow peaks and in dips. Those at the Fermi level are averaged over about 0.1 eV, so beside a steep edge they take in its tail.", "The rest of the states lies in shells that aren't named, such as most elements' outer s, or in no orbital, as between the atoms. Most metals' empty p shells aren't projected on, so their neighbours' counts and shares take in part of that weight.", "The empty d shell of Ca is projected on for the shares, and not for the counts.", "The d shell of Ca is wide enough to take in part of the neighbours' states, so its weight at the Fermi level can be too high.", "The remaining notes are on the crystal's structure and ground state.", "r²SCAN+U can choose the wrong magnetic order, or give one to a crystal that really has none."], "caution": "The crystal's structure or ground state is in some doubt; see the notes after the results.", "structure": {"cell": {"a": 19.141, "b": 5.238, "c": 5.245}, "sites": [["Ca", "4a", 0, 0.2416, 0], ["Ca", "8b", 0.1855, 0.2438, 0.0815], ["Ni", "8b", 0.0975, 0.2494, 0.5448], ["O", "4a", 0, 0.3225, 0.5506], ["O", "8b", 0.0833, 0.0399, 0.2548], ["O", "8b", 0.1112, 0.4628, 0.8301], ["O", "8b", 0.1953, 0.206, 0.5437]], "relaxed_in": "r²SCAN+U (U = 2.4 eV on Ni)", "starting_structure": "a calculated one from the Materials Project"}, "values": {"filled_shells": {"Ni 3d": {"electrons_per_atom": 8.0, "centre_eV": -3.69, "lower_mark_eV": -5.3, "upper_mark_eV": -1.0}, "O 2p": {"electrons_per_atom": 5.1, "centre_eV": -2.11, "lower_mark_eV": -5.0, "upper_mark_eV": -0.4}}, "states_at_the_fermi_level_per_eV_per_atom": 0.14, "mean_states_per_eV_per_atom_in_ranges_from_the_fermi_level": {"−1.5 to 0 eV": 1.19, "−0.3 to 0 eV": 0.54, "0 to 0.3 eV": 0.11, "0 to 1.5 eV": 0.13}, "shares_at_the_fermi_level_percent": {"O 2p": 90, "Ni 3d": 5, "Ca 3d": 3, "the rest": 2}, "states_at_the_fermi_level_per_eV_per_atom_of_its_element": {"Ca 3d": 0.014, "Ni 3d": 0.044, "O 2p": 0.21}}, "ground_state": {"method": "r²SCAN+U", "program": "our DFT code", "energy_above_hull_meV_per_atom": 76, "magnetic_order": "ferrimagnetic", "kind_of_order_is_decided_in_this_method": false}, "notes_on_the_results": {"notes": ["Within 1.5 eV of the Fermi level the density of states, per eV and atom and averaged over about 0.1 eV, is highest (1.58) at −0.50 eV. It stays above half of that from −1.68 to −0.28 eV. Within 1.5 eV of the Fermi level it is lowest (0.086) at +0.10 eV.", "The remaining notes are on the crystal's structure and ground state.", "The magnetic order is undecided, since the lowest states are too close to rank with confidence.", "The electrons with a U may settle in several states, and this is the lowest that a search found in this cell.", "The crystal comes out as a metal with its U, which suits insulators: a U favours moments, and an order of charges or orbitals that would open a gap can be missed."]}, "run_times": {"this_property": ["Our DFT code, r²SCAN+U single point with density of states, 2 runs (24 atoms, 7×7×7 k-mesh, 13×13×13 k-mesh for the density of states, spin-polarised): 11 to 15 min each on 16 vCPUs (AMD EPYC).", "Of these, the runs added for the analysis of the shells (methods run: r²SCAN+U) used 4.0 vCPU-hours.", "Of these, the runs added for the analysis of the Fermi level (methods run: r²SCAN+U) used 3.0 vCPU-hours.", "A calculation may also rest on runs that weren't added for it."]}}